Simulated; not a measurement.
{"formula": "AuSn2", "space_group": "Pbca", "property": "core-level shift in X-ray photoemission", "of": {"line": "Sn 3d", "reference": "white tin, in space group 141"}, "method": {"name": "r²SCAN without spin–orbit coupling, with a core electron lifted to the Fermi level on one atom in a supercell of 48 atoms, and the valence electrons relaxed (ΔSCF). Our own script subtracts the reference crystal's result", "program": "VASP 6.6.1", "known_error": "In our tests on 43 lines of metals it missed the measured shifts by 0.3 eV on average, and Pd's and Pt's in intermetallics were about 0.6 too high."}, "notes": ["The sites of Sn are numbered as the structure lists them, and a value without a site is the mean over its atoms.", "A positive shift is a higher binding energy than the reference's. The initial-state part is from the level's depth in the ground state, and the screening part is positive where the hole is screened less well than in the reference. Satellites, vibrations and surfaces are left out.", "The level's depth is from the crystal's own cell, and the screening part from two runs of the supercell with the same settings, with the hole and without. There the hole's atom is a species of its own, and the others may have softer PAW files.", "The reference was calculated at its measured structure.", "The remaining notes are on the crystal's structure and ground state.", "r²SCAN puts grey tin, the reference for Sn, about 0.1 eV per atom too far below white tin, the metal (against the real difference in Mehl et al., arXiv:2010.07168). So a metal's formation energy can be about 0.1 eV too high for each Sn atom, as our fit to measured intermetallics also finds, with a wide scatter. That changes its energy above the hull only where elemental Sn is a competing phase."], "values": {"binding_energy_from_the_fermi_level_eV": 484.98, "binding_energy_shift_eV": 0.08, "initial_state_part_eV": 0.0, "screening_part_eV": 0.09, "binding_energy_from_the_fermi_level_by_site_eV": {"Sn1": 484.96, "Sn2": 485.01}, "binding_energy_shift_by_site_eV": {"Sn1": 0.06, "Sn2": 0.11}, "initial_state_part_by_site_eV": {"Sn1": -0.03, "Sn2": 0.02}, "screening_part_by_site_eV": {"Sn1": 0.08, "Sn2": 0.09}, "counted_from": "the Fermi level", "reference_counted_from": "the Fermi level"}, "structure": {"cell": {"a": 6.95, "b": 7.069, "c": 12.042}, "sites": [["Au", "8c", 0.0105, 0.1179, 0.1188], ["Sn", "8c", 0.1283, 0.0179, 0.6732], ["Sn", "8c", 0.1452, 0.259, 0.412]], "relaxed_in": "r²SCAN", "starting_structure": "a measured one from the Crystallography Open Database"}, "ground_state": {"method": "r²SCAN", "program": "our DFT code", "energy_above_hull_meV_per_atom": 8, "magnetic_order": "none"}, "run_times": {"this_property": ["VASP, r²SCAN ground state with its core levels, 2 runs: 51 s (2 atoms, 4,320 k-points) and 17 min (24 atoms, 150 k-points) on 16 vCPUs.", "VASP, r²SCAN ΔSCF core-level binding energy from a ground state and a core-hole run, 3 runs: from 2.8 min (32 atoms, 3×3×3 k-mesh) to 17 min (48 atoms, 32 k-points) on 16 vCPUs, summing to 36 min.", "Together these used 14 vCPU-hours.", "Its runs, timed or not, include those on its reference."]}}